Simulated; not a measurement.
{"formula": "Cs3Nd2SmS6", "space_group": "C2/m", "property": "relaxed structure and formation energy", "method": {"name": "r²SCAN+rVV10", "program": "our DFT code"}, "notes": ["A learned potential took the relaxation's first steps, and DFT finished it. No distortion of lower symmetry was looked for, except any that an order of spins or orbitals brings, so the crystal may be unstable against one.", "The hull is built from a list of measured and predicted phases of these elements, in the same method. Most of those were relaxed by a learned potential and then loosely by DFT, which in a few left the potential's cell as it was.", "A label such as Cs1 counts that element's sites, in the structure's order.", "The formation energy is relative to bcc Cs, double hcp Nd, rhombohedral Sm and orthorhombic S₈.", "Our list of phases has no other structure of this formula, so none was compared.", "Nd and Sm are calculated as trivalent, with their 4f electrons held in the core, so those moments and levels are left out. Their PAW files are pslibrary's, regenerated with an added f projector that was set by agreement with VASP.", "Holding 4f in the core leaves false steps in formation energy from one lanthanide to the next. The energy above the hull mostly cancels these steps. A frozen 4f shell overstates the lanthanides' contraction. In our r²SCAN tests against measured cells, insulators' volumes were typically 2% too large with Pr or Nd and 1 to 2% too small with Dy to Tm, against 0.5% too large with Y, La or Lu. Sm's empty 4f level may really lie below the conduction band, and narrow the gap.", "The gap in r²SCAN+rVV10 is usually too narrow, unless a real 4f level lies inside it."], "values": {"formation_energy_eV_per_atom": -2.14, "energy_above_hull_meV_per_atom": 2, "band_gap_eV": 2.4, "gap_is_direct": false, "least_direct_gap_eV": 2.65, "density_g_per_cm3": 4.66, "volume_Å3_per_atom": 30.56, "magnetic_order_without_4f_moments": "none", "dimensions_of_bonding": 3, "is_polar": false, "nearest_neighbours_Å": {"Sm–S": 2.83, "Nd–S": 2.86, "Cs–S": 3.48}, "neighbours": {"Cs1": "6 S (4 at 3.48 and 2 at 3.50 Å)", "Cs2": "6 S (4 at 3.48 and 2 at 3.50 Å)", "Nd": "6 S at 2.86 Å [NdS₆ octahedron, angles 85 to 95°]", "Sm": "6 S at 2.83 Å [SmS₆ octahedron, angles 86 to 94°]", "S1": "1 Sm at 2.83 Å, 2 Nd at 2.86 Å and 3 Cs (2 at 3.48 and 1 at 3.50 Å)", "S2": "1 Sm at 2.83 Å, 2 Nd at 2.86 Å and 3 Cs (2 at 3.48 and 1 at 3.50 Å)"}, "lowest_mixture_of_other_formulas": [{"formula": "CsNdS2", "space_group": "P6_3/mmc", "share_of_atoms": 0.667, "formation_energy_eV_per_atom": -2.136, "structure_is_from": "the Materials Project"}, {"formula": "CsSmS2", "space_group": "R-3m", "share_of_atoms": 0.333, "formation_energy_eV_per_atom": -2.155, "structure_is_from": "the Materials Project"}], "energy_above_that_mixture_meV_per_atom": 2}, "structure": {"cell": {"a": 7.251, "b": 12.559, "c": 8.409, "beta": 106.71}, "sites": [["Cs", "2a", 0, 0, 0], ["Cs", "4g", 0, 0.3327, 0], ["Nd", "4h", 0, 0.1667, 0.5], ["Sm", "2d", 0, 0.5, 0.5], ["S", "4i", 0.2329, 0, 0.688], ["S", "8j", 0.2276, 0.3351, 0.6879]], "relaxed_in": "r²SCAN+rVV10", "before_relaxation": {"source": "a calculated one from the Alexandria database", "space_group": "C2/m", "cell": {"a": 7.334, "b": 12.704, "c": 8.459, "beta": 106.79}, "sites": [["Cs", "2a", 0, 0, 0], ["Cs", "4g", 0, 0.333, 0], ["Nd", "4h", 0, 0.1666, 0.5], ["Sm", "2d", 0, 0.5, 0.5], ["S", "4i", 0.2317, 0, 0.686], ["S", "8j", 0.2271, 0.3349, 0.6858]]}}, "notes_on_the_results": {"notes": ["Through its 6 S, Nd shares edges with 3 Nd and 3 Sm. Through its 6 S, Sm shares edges with 6 Nd. That count leaves out Cs.", "No moments survive from a start with parallel spins.", "The band gap is indirect, from Γ to the zone-boundary point k = (0, 1, 0). The least direct gap lies at a point near k = (0.5, 0.39, −0.5). Here k is in the reciprocal axes of the conventional cell."], "on_the_method": {"known_error": "On compounds with a large volume per atom in our tests, it missed measured formation enthalpies by 0.06 eV per atom and volumes by 1.7% on average. Its competing phases and elements may have used any of our builds. Put on one zero, their energies agreed within 0.13 meV per atom in nine of ten, but about one magnetic run in fifty ended in another state."}}, "run_times": {"relaxation_and_ground_state": ["The learned potential PET-OMat, first guess at the structure, which DFT may not use (12 atoms): 11 s on 4 vCPUs (AMD EPYC).", "Our DFT code, r²SCAN+rVV10 single point (12 atoms, 30 k-points, spin-polarised): 24 s on 4 vCPUs (Intel Xeon).", "Our DFT code, r²SCAN+rVV10 single point (12 atoms, 100 k-points): 15 s on 16 vCPUs (Intel Xeon).", "Our DFT code, r²SCAN+rVV10 relaxation (12 atoms, 30 k-points, 4 steps): 10 s on 16 vCPUs (Intel Xeon).", "Our DFT code, r²SCAN+rVV10 single point with band energies, 3 runs (12 atoms, 24 k-points): from 10 s (bands at 51 k-points) to 15 s (bands at 36 k-points) on 16 vCPUs (Intel Xeon), summing to 37 s.", "Together these used 19 vCPU-minutes."]}}